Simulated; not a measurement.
{"formula": "Ba5IrIn", "space_group": "C2/c", "property": "relaxed structure and formation energy", "method": {"name": "r²SCAN", "program": "our DFT code", "known_error": "On alloys and other crystals with few anions or none in our tests, it missed measured formation enthalpies by 0.05 eV per atom and volumes by 1.5% on average. Its competing phases and elements may have used any of our builds. Put on one zero, their energies agreed within 0.13 meV per atom in nine of ten, but about one magnetic run in fifty ended in another state."}, "notes": ["A learned potential took the relaxation's first steps, and DFT finished it. No distortion of lower symmetry was looked for, except any that an order of spins or orbitals brings, so the crystal may be unstable against one.", "The values with spin–orbit coupling rest on a further run, with no atom moved and the spins started along c. All the others leave it out. In our tests on six compounds, our DFT code and VASP differed by 0.01 eV per atom on average in the coupling's effect on the formation energy.", "The hull is built from a list of measured and predicted phases of these elements, in the same method. Most of those were relaxed by a learned potential and then loosely by DFT, which in a few left the potential's cell as it was.", "In our tests the cohesive energies of 22 transition metals missed by 0.4 eV per atom on average, and a compound carries its elements' errors in proportion.", "The states at the Fermi level are averaged over about 0.1 eV.", "A label such as Ba1 counts that element's sites, in the structure's order.", "The formation energy is relative to bcc Ba, fcc Ir and tetragonal In.", "Our list of phases has no other structure of this formula, so none was compared.", "r²SCAN can give a metal moments that are too large, or that the real one lacks, and can choose the wrong order."], "values": {"formation_energy_eV_per_atom": -0.27, "energy_above_hull_meV_per_atom": 51, "cohesive_energy_eV_per_atom": 3.09, "band_gap_eV": 0.0, "states_at_fermi_level_per_eV_per_atom": 0.74, "unenhanced_sommerfeld_coefficient_mJ_per_K2_per_mol_of_atoms": 1.74, "density_g_per_cm3": 4.86, "volume_Å3_per_atom": 48.48, "magnetic_order": "antiferromagnetic", "kind_of_order_is_decided_in_this_method": true, "net_moment_μB_per_formula_unit": 0.0, "formation_energy_with_spin_orbit_eV_per_atom": -0.252, "band_gap_with_spin_orbit_eV": 0.0, "states_at_fermi_level_with_spin_orbit_per_eV_per_atom": 0.75, "dimensions_of_bonding": 3, "is_polar": false, "nearest_neighbours_Å": {"Ba–Ir": 2.97, "Ba–In": 3.6}, "neighbours": {"Ba1": "2 Ir at 3.04 Å (127° apart) and 1 In at 3.67 Å", "Ba2": "1 Ir at 2.97 Å and 1 In at 3.60 Å (Ir–Ba–In 102°)", "Ba3": "1 Ir at 3.09 Å and 2 In at 3.69 and 4.02 Å", "Ir": "6 Ba (2 at 2.97, 2 at 3.04 and 2 at 3.09 Å) [octahedron, angles 84 to 96°]", "In": "7 Ba at 3.60 to 4.02 Å"}, "lowest_mixture_of_other_formulas": [{"formula": "Ba28In11", "space_group": "Imm2", "share_of_atoms": 0.506, "formation_energy_eV_per_atom": -0.395, "structure_is_by_analogy": true}, {"formula": "Ba4Ir", "space_group": "Cmmm", "share_of_atoms": 0.328, "formation_energy_eV_per_atom": -0.211, "structure_is_from": "OQMD"}, {"formula": "Ba8Ir7", "space_group": "P-6m2", "share_of_atoms": 0.166, "formation_energy_eV_per_atom": -0.312, "structure_is_from": "our own calculations"}], "energy_above_that_mixture_meV_per_atom": 51}, "structure": {"cell": {"a": 9.634, "b": 13.455, "c": 10.885, "beta": 105.84}, "sites": [["Ba", "4e", 0, 0.0999, 0.25], ["Ba", "8f", 0.1261, 0.191, 0.6159], ["Ba", "8f", 0.1866, 0.4307, 0.9698], ["Ir", "4a", 0, 0, 0], ["In", "4e", 0, 0.3727, 0.25]], "relaxed_in": "r²SCAN", "before_relaxation": {"source": "a calculated one from the Alexandria database", "space_group": "C2/c", "cell": {"a": 9.763, "b": 13.272, "c": 11.047, "beta": 105.63}, "sites": [["Ba", "4e", 0, 0.1015, 0.25], ["Ba", "8f", 0.1291, 0.195, 0.6192], ["Ba", "8f", 0.1897, 0.4301, 0.9728], ["Ir", "4a", 0, 0, 0], ["In", "4e", 0, 0.3774, 0.25]]}}, "run_times": {"relaxation_and_ground_state": ["The learned potential PET-MAD, first guess at the structure, which DFT may not use (14 atoms): 16 s on 4 vCPUs (AMD EPYC).", "Our DFT code, r²SCAN single point (14 atoms, 18 k-points, spin-polarised): 51 s on 4 vCPUs (Intel Xeon).", "Our DFT code, r²SCAN single point, 14 runs (light settings): from 7 s (14 atoms, 63 k-points) to 3.2 min (28 atoms, 32 k-points, spin-polarised) on 16 vCPUs, summing to 17 min.", "Our DFT code, r²SCAN relaxation, 5 runs: from 32 s (14 atoms, 144 k-points, 2 steps) to 3.6 min (28 atoms, 72 k-points, spin-polarised, 4 steps) on 16 vCPUs, summing to 7.2 min.", "Our DFT code, r²SCAN single point with band energies (28 atoms, 72 k-points, bands at 85 k-points, spin-polarised): 4.7 min on 16 vCPUs (Intel Xeon).", "Our DFT code, r²SCAN single point with density of states (28 atoms, 20 k-points, 160-point k-mesh for the density of states, spin-polarised): 1.8 min on 16 vCPUs (Intel Xeon).", "Our DFT code, r²SCAN+SOC single point with density of states (28 atoms, 20 k-points, 160-point k-mesh for the density of states): 8.7 min on 16 vCPUs (AMD EPYC).", "Together these used 11 vCPU-hours."]}}